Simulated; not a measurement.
{"film": "amorphous InGaZnO₄", "defect": "one added H", "method": "Plane-wave PAW DFT in VASP 6.6.1, with the potentials In_d, Ga_d_GW, Zn, O and H, at 450 eV, in a periodic amorphous cell of about 72 metal atoms, made self-consistent at the one k-point (¼, ¼, ¼). Each run begins with a rough one in PBEsol, which in a charged cell gives a BRMIX warning, as it starts from neutral atoms. Every run is a single point at a structure that r²SCAN relaxed in our DFT code, in a cell that a learned potential had quenched. A defect's structure is a minimum from a search about one site. It needn't be the lowest there, nor its charge the stable one. The cell has one defect for about 100 O, and a uniform background cancels any charge. Its O are matched to the perfect film's by the least movement, which also names any vacant site, and a distance from the defect is from the nearest of that site and its H. The O K edge is the absorption of X-rays by one O's 1s electron, in the dipole approximation, as the mean of three polarisations. The cell is made self-consistent, without spin, with a whole 1s electron or half of one taken from that O and from the cell, in the meta-GGA r²SCAN or LAK. With that density held, the empty levels are found at four special k-points. A line's energy is its level, plus the cost in total energy of the whole hole in the same functional, plus one constant for each method, which puts crystalline ZnO's highest peak at 537.6 eV, the median of seven published spectra, which span 1.1 eV. Lines are Gaussians, 1 eV wide at half height, and there are no vibrations or excitations of a second electron. Everything is for 528 to 548 eV. The edge is where the cross-section first reaches 0.25 Mb, the mean energy is weighted by it, and a peak is a maximum that stands out by 3% of the highest. An initial-state shift is the depth of r²SCAN's 1s level with no hole, less the mean in the perfect cell. For that, the levels of the half of the atoms that lie furthest from the defect are aligned with the perfect cell's. The O is the hydroxyl's, or at a vacancy the one within 4 Å whose level the vacancy changes most, up or down. It's compared with the O at the same site of the perfect film. A film's spectrum would be the mean over all its O. The initial-state shifts aren't corrected for the charged defect's periodic images or background. In, Ga and Zn count as bonded to O within 2.65, 2.35 and 2.5 Å, and to H within 2.45, 2.2 and 2.25, and H to O within 1.3.", "film's_making": "The film is modelled by 8 cubic, periodic and stoichiometric cells of 168 atoms, with no surface and no hydrogen of their own. A learned potential cooled each from a melt, at 10 K/ps from 1,900 to 700 K, at no pressure. r²SCAN relaxed the cells to zero pressure, though a cube keeps a shear stress of about 1 GPa, and aged them: it put a vacancy (neutral, and +2) or a proton at each O, or a hydride beside each metal atom, relaxed, undid that and relaxed again, and kept any form that was over 0.04 eV lower with no O–O or metal–metal bond. A wider search can still find lower ones. A sputtered or ALD film isn't made so, and its structure may differ.", "known_errors": "At three sites in r²SCAN with a whole hole, a 3×3×3 mesh in place of the four k-points changed the cross-section by 1% on average, and moved the edge and peaks by at most 0.1 eV, though a faint peak can come or go. No larger cell was tried, and no second code has repeated a spectrum.", "lab_check": "Six measured peaks of crystalline β-Ga₂O₃, In₂O₃ and Mg(OH)₂ were compared with our nearest ones. On the scale that we had fixed beforehand, from the highest peaks of ZnO and MgO, r²SCAN's with a whole hole were 1.0 eV off on average, or 30% of the peaks' spacing, which misses our bar of 15%. That matched different peaks of MgO, so after seeing the spectra we set the scale here on ZnO alone. On it the miss is 0.5 eV (15%) with a whole hole in either functional, which is no fresh test. Half a hole does as well on the oxides, but gives no separate first peak in the hydroxide. The heights weren't checked, and we found no measured spectrum of a film like these or of a defect.", "series": "O K edges: added H atoms in amorphous InGaZnO₄", "cell": {"name": "cell 4, site 73", "atoms_with_no_defect": "In24 Ga24 Zn24 O96", "side_Å": 12.96, "film's_density_g/cm³": 5.84}, "charge": "+1", "hydrogen_is": "a hydroxyl", "atoms_within_4_Å_of_the_defect_or_described_below,_by_their_numbers_in_this_cell,_xyz_in_Å": "H 168: 0.00 0.00 0.00; O 73: 0.63 0.01 0.75; O 150: -0.92 -0.76 -1.92; Ga 42: 0.57 1.70 1.77; O 93: -1.93 -1.40 1.08; In 5: 2.67 0.38 -0.02; O 153: 0.41 1.91 -1.92; In 4: -0.17 -2.24 1.62; O 144: -1.36 2.01 1.42; O 75: 2.14 -0.63 -1.88; Ga 40: -0.90 0.86 -2.82; In 13: 0.71 -2.03 -2.22; In 3: -0.91 2.96 -0.55; In 22: -2.71 -1.31 -0.92; O 80: 0.49 -3.10 -0.43; In 19: -2.74 0.40 1.81; O 152: -3.29 0.57 -0.25; O 77: 0.84 3.16 0.70; O 164: 2.67 1.27 1.96; O 161: -2.15 2.25 -2.29; O 79: 1.89 -2.74 1.99; O 123: 0.52 1.42 3.57; In 10: 2.22 1.16 -2.97", "O": "atom 73", "is": "a hydroxyl's O", "neighbours_(and_how_many_O_each_metal_has)": "Ga at 1.98 Å (5 O), In at 2.21 Å (5 O), In at 2.54 Å (6 O); H at 0.975 Å", "from_the_defect_Å": 0.98, "in_the_perfect_film": "Ga at 1.85 Å (4 O), In at 2.10 Å (5 O), In at 2.14 Å (5 O)", "moved_from_there_Å": 0.14, "initial-state_shift_in_r²SCAN_eV": 1.33, "of_which_the_change_from_the_perfect_film_eV": 1.6, "absorption_in_the_perfect_film": {"cross-section_in_Mb_at_every_0.5_eV_from_528_eV": {"r²SCAN, whole hole": "0.00 0.00 0.00 0.00 0.00 0.01 0.04 0.12 0.26 0.47 0.73 0.86 0.92 0.98 0.95 0.95 0.96 0.89 0.84 0.73 0.65 0.66 0.61 0.53 0.48 0.45 0.43 0.41 0.39 0.35 0.31 0.28 0.28 0.28 0.28 0.28 0.29 0.30 0.33 0.32 0.32", "r²SCAN, half a hole": "0.00 0.00 0.00 0.00 0.01 0.03 0.08 0.15 0.24 0.42 0.60 0.74 0.81 0.90 0.97 1.08 1.13 1.12 1.05 0.93 0.91 0.92 0.83 0.73 0.67 0.62 0.58 0.53 0.49 0.43 0.37 0.35 0.34 0.34 0.34 0.33 0.33 0.36 0.36 0.34 0.35", "LAK, whole hole": "0.00 0.00 0.00 0.00 0.00 0.01 0.04 0.12 0.25 0.46 0.72 0.86 0.92 0.97 0.97 0.97 0.95 0.87 0.80 0.69 0.63 0.63 0.57 0.49 0.46 0.43 0.41 0.40 0.38 0.36 0.31 0.28 0.27 0.27 0.27 0.28 0.29 0.30 0.32 0.32 0.32"}, "peaks_in_eV_(and_Mb)": {"r²SCAN, whole hole": "534.6 (0.98), 535.8 (0.97)", "r²SCAN, half a hole": "536.0 (1.13)", "LAK, whole hole": "534.7 (0.98)"}, "edge_eV": {"r²SCAN, whole hole": 531.98, "r²SCAN, half a hole": 532.02, "LAK, whole hole": 531.99}, "mean_energy_eV": {"r²SCAN, whole hole": 538.19, "r²SCAN, half a hole": 538.5, "LAK, whole hole": 538.17}}, "absorption_with_the_defect": {"cross-section_in_Mb_at_every_0.5_eV_from_528_eV": {"r²SCAN, whole hole": "0.00 0.00 0.00 0.00 0.00 0.00 0.00 0.00 0.00 0.01 0.04 0.11 0.26 0.51 0.88 1.35 1.78 1.70 1.27 1.04 1.05 1.00 0.88 0.73 0.59 0.50 0.40 0.34 0.35 0.38 0.40 0.41 0.39 0.34 0.31 0.29 0.29 0.30 0.29 0.30 0.33", "r²SCAN, half a hole": "0.00 0.00 0.00 0.00 0.00 0.00 0.00 0.00 0.01 0.02 0.06 0.12 0.22 0.40 0.60 0.77 0.95 1.14 1.21 1.31 1.42 1.43 1.38 1.22 1.04 0.81 0.59 0.50 0.47 0.49 0.53 0.54 0.48 0.40 0.37 0.36 0.35 0.35 0.35 0.36 0.37", "LAK, whole hole": "0.00 0.00 0.00 0.00 0.00 0.00 0.00 0.00 0.00 0.01 0.04 0.10 0.23 0.47 0.91 1.45 1.84 1.68 1.28 1.04 0.99 0.92 0.82 0.70 0.57 0.49 0.41 0.34 0.33 0.36 0.38 0.40 0.40 0.36 0.32 0.29 0.28 0.29 0.29 0.29 0.32"}, "peaks_in_eV_(and_Mb)": {"r²SCAN, whole hole": "536.2 (1.82), 543.5 (0.41)", "r²SCAN, half a hole": "538.3 (1.44), 543.3 (0.55)", "LAK, whole hole": "536.1 (1.86), 543.7 (0.40)"}, "edge_eV": {"r²SCAN, whole hole": 533.98, "r²SCAN, half a hole": 534.1, "LAK, whole hole": 534.06}, "mean_energy_eV": {"r²SCAN, whole hole": 538.98, "r²SCAN, half a hole": 539.66, "LAK, whole hole": 538.94}}, "change_from_the_perfect_film_eV": {"edge": {"r²SCAN, whole hole": 2.01, "r²SCAN, half a hole": 2.08, "LAK, whole hole": 2.07}, "mean energy": {"r²SCAN, whole hole": 0.79, "r²SCAN, half a hole": 1.16, "LAK, whole hole": 0.78}}, "run_times": ["r²SCAN ground state, with core levels and field gradients, in VASP, 2 runs (168 to 169 atoms): 1,402 to 1,881 s each on 16 vCPUs (AMD EPYC, Intel Xeon).", "r²SCAN single point with a core hole, and its absorption at that density, in VASP, 2 runs (168 to 169 atoms): 2,135 to 2,455 s each on 16 vCPUs (AMD EPYC, Intel Xeon).", "r²SCAN single point with half a core hole, and its absorption at that density, in VASP, 2 runs (168 to 169 atoms): 2,133 to 2,764 s each on 16 vCPUs (AMD EPYC).", "LAK single point with a core hole, and its absorption at that density, in VASP, 2 runs (168 to 169 atoms): 1,660 to 2,295 s each on 16 vCPUs (Intel Xeon).", "LAK ground state, with core levels and field gradients, in VASP, 2 runs (168 to 169 atoms): 911 to 938 s each on 16 vCPUs (AMD EPYC)."]}